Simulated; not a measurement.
{"formula": "Ni3Mn2Cr(PO4)6", "space_group": "P1", "property": "orbital make-up of the electronic states", "method": {"name": "r²SCAN+U (U = 2.4 eV on Ni, 1.7 eV on Mn and 1 eV on Cr), with Löwdin's projections of the states", "program": "our DFT code", "known_error": "In our tests on eleven compounds of Cr to Ni, VASP's U, which acts on other orbitals than our DFT code's, gave the d states 1 to 9 points more of the valence edge, in one made the lowest empty state another band's, and moved the d states' centre up by up to 0.4 eV and the anion's p down by up to 0.6 in the five where those were compared, while another choice of orbitals often changes a share by 10 to 60% of itself."}, "notes": ["Our DFT code projects the states on free atoms' orbitals, made orthogonal by Löwdin's method, and our own script averages over energy, so counts and shares are approximate.", "A shell's centre is the mean energy of the middle 80% of its filled states, over all its element's atoms, and its marks are the means around their 10% and 90% points. Its count includes its share of the bonds, so a formally empty shell has one too.", "What a shell has below the lowest energy that is counted, as in the 2s bands of N, O and F, is left out, so its count can be short.", "Energies are from the Fermi level, and states are counted down to −12 eV. A shell may have gaps between its marks, so its centre is a mean and needn't be a level. Weight in a distant band can pull a mark far out, and the centre too.", "The U lowers the filled states of the shell that it acts on and raises the empty ones, so these figures depend on its size.", "Densities of states are of both spins, and are converged to about 5%, except beside narrow peaks and in dips. Those at the Fermi level are averaged over about 0.1 eV, so beside a steep edge they take in its tail.", "The rest of the states lies in shells that aren't named, such as most elements' outer s, or in no orbital, as between the atoms. Most metals' empty p shells aren't projected on, so their neighbours' counts and shares take in part of that weight.", "The remaining notes are on the crystal's structure and ground state.", "r²SCAN+U can choose the wrong magnetic order, or give one to a crystal that really has none.", "With a U, an order of the d orbitals can distort a crystal far more than it really does."], "caution": "The crystal's structure or ground state is in some doubt; see the notes after the results.", "values": {"filled_shells": {"Ni 3d": {"electrons_per_atom": 8.1, "centre_eV": -2.81, "lower_mark_eV": -5.7, "upper_mark_eV": -0.8}, "Mn 3d": {"electrons_per_atom": 4.9, "centre_eV": -3.97, "lower_mark_eV": -6.4, "upper_mark_eV": -1.6}, "Cr 3d": {"electrons_per_atom": 3.9, "centre_eV": -3.4, "lower_mark_eV": -7.2, "upper_mark_eV": -0.5}, "P 3p": {"electrons_per_atom": 1.0, "centre_eV": -5.45, "lower_mark_eV": -7.2, "upper_mark_eV": -2.3}, "O 2p": {"electrons_per_atom": 5.0, "centre_eV": -3.39, "lower_mark_eV": -7.2, "upper_mark_eV": -0.7}}, "states_at_the_fermi_level_per_eV_per_atom": 0.12, "mean_states_per_eV_per_atom_in_ranges_from_the_fermi_level": {"−1.5 to 0 eV": 0.72, "−0.3 to 0 eV": 0.28, "0 to 0.3 eV": 0.11, "0 to 1.5 eV": 0.093}, "shares_at_the_fermi_level_percent": {"O 2p": 69, "Ni 3d": 14, "Cr 3d": 8, "Mn 3d": 4, "P 3p": 1, "the rest": 3}, "states_at_the_fermi_level_per_eV_per_atom_of_its_element": {"Ni 3d": 0.2, "Mn 3d": 0.083, "Cr 3d": 0.35, "P 3p": 0.006, "O 2p": 0.12}}, "structure": {"cell": {"a": 8.155, "b": 8.216, "c": 8.5, "alpha": 93.21, "beta": 117.59, "gamma": 117.51}, "sites": [["Ni", "1a", 0, 0, 0], ["Ni", "1a", 0.0037, 0.5024, 0.5024], ["Ni", "1a", 0.5774, 0.2204, 0.7974], ["Mn", "1a", 0.2909, 0.3628, 0.65], ["Mn", "1a", 0.2907, 0.8619, 0.1498], ["Cr", "1a", 0.5729, 0.7138, 0.2916], ["P", "1a", 0.0753, 0.91, 0.6822], ["P", "1a", 0.085, 0.402, 0.9002], ["P", "1a", 0.4996, 0.3171, 0.3989], ["P", "1a", 0.501, 0.8083, 0.6125], ["P", "1a", 0.7744, 0.1103, 0.1867], ["P", "1a", 0.8039, 0.6121, 0.1102], ["O", "1a", 0.1116, 0.9183, 0.8793], ["O", "1a", 0.12, 0.2506, 0.9702], ["O", "1a", 0.1219, 0.7563, 0.6517], ["O", "1a", 0.1373, 0.4203, 0.7434], ["O", "1a", 0.2458, 0.1149, 0.7003], ["O", "1a", 0.2669, 0.6114, 0.0648], ["O", "1a", 0.3176, 0.6008, 0.5837], ["O", "1a", 0.3264, 0.1119, 0.2384], ["O", "1a", 0.445, 0.3124, 0.5518], ["O", "1a", 0.4608, 0.7864, 0.4102], ["O", "1a", 0.4638, 0.9655, 0.6456], ["O", "1a", 0.474, 0.4722, 0.319], ["O", "1a", 0.5961, 0.9493, 0.2177], ["O", "1a", 0.6096, 0.4576, 0.9144], ["O", "1a", 0.6473, 0.1681, 0.0377], ["O", "1a", 0.6863, 0.6926, 0.1562], ["O", "1a", 0.7143, 0.8367, 0.7614], ["O", "1a", 0.7242, 0.354, 0.4759], ["O", "1a", 0.8504, 0.8595, 0.5242], ["O", "1a", 0.8678, 0.3764, 0.8349], ["O", "1a", 0.8967, 0.0365, 0.1497], ["O", "1a", 0.9209, 0.5498, 0.2619], ["O", "1a", 0.9628, 0.268, 0.3865], ["O", "1a", 0.9863, 0.7702, 0.087]], "relaxed_in": "r²SCAN+U (U = 2.4 eV on Ni, 1.7 eV on Mn and 1 eV on Cr)", "starting_structure": "a calculated one from the Materials Project"}, "ground_state": {"method": "r²SCAN+U", "program": "our DFT code", "energy_above_hull_meV_per_atom": 126, "magnetic_order": "ferromagnetic", "kind_of_order_is_decided_in_this_method": false}, "notes_on_the_results": {"notes": ["Within 1.5 eV of the Fermi level the density of states, per eV and atom and averaged over about 0.1 eV, is highest (1.04) at −0.80 eV. It stays above half of that from −1.58 to −0.28 eV, which reaches beyond those 1.5 eV. Within 1.5 eV of the Fermi level it is lowest (0.000) at the upper end of that range.", "The remaining notes are on the crystal's structure and ground state.", "The crystal's relaxation began in space group R3 with 36 atoms in the primitive cell, and didn't keep that symmetry.", "The electrons with a U may settle in several states, and this is the lowest that a search found in this cell.", "The crystal comes out as a metal with its U, which suits insulators: a U favours moments, and an order of charges or orbitals that would open a gap can be missed."]}, "run_times": {"this_property": ["Our DFT code, r²SCAN+U single point with density of states (72 atoms, 75 k-points, 405-point k-mesh for the density of states, spin-polarised): 39 min on 32 vCPUs (AMD EPYC)."]}}